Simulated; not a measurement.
{"formula": "UGeMoO6", "space_group": "P4_2nm", "property": "effective masses", "method": {"name": "r²SCAN+U without spin–orbit coupling or phonons, as the bare bands' conductivity masses, averaged over each edge's carriers at 300 K", "program": "The DFT code and BoltzTraP2 26.3.1"}, "notes": ["A carrier's mass is the harmonic mean over directions.", "The distance to the next band is the least at one k-point, among the states within 0.1 eV of the edge.", "A density-of-states mass is that of one band with both spins which would hold as many carriers.", "The moments are held in their order, which a real crystal may have lost at 300 K. Another order, even of nearly the same energy, can halve or double a heavy mass.", "These masses can depend strongly on the U, and with the same U two codes differed by a quarter in one of our tests. Real carriers in such a crystal may hop as small polarons, which are left out.", "In reality an actinide's 5f bands are much changed by spin–orbit coupling and by correlation, which are left out, so the figures for any edge that is made of them are only a rough guide.", "The remaining notes are on the crystal's structure and ground state.", "The ground state's moments on uranium are the spins alone, without the orbital moments that spin–orbit coupling brings. The real moments on uranium, and their order, may be quite different, or they may vanish.", "The gap in r²SCAN+U may be too narrow, but a U on Mo or W can also open a gap in a crystal that is really a metal.", "r²SCAN+U can choose the wrong magnetic order, or give one to a crystal that really has none."], "caution": "Some of these results are doubtful; see the notes after them.", "structure": {"cell": {"a": 4.774, "c": 9.553}, "sites": [["U", "2a", 0, 0, 0], ["Ge", "2a", 0, 0, 0.3339], ["Mo", "2a", 0, 0, 0.6686], ["O", "4c", 0.1812, 0.1812, 0.487], ["O", "4c", 0.1876, 0.1876, 0.1849], ["O", "4c", 0.2142, 0.2142, 0.8338]], "relaxed_in": "r²SCAN+U (U = 1 eV on uranium and 2.7 eV on Mo)", "starting_structure": "a calculated one from the Alexandria database"}, "values": {"electron_mass_mₑ": 2.3, "electron_masses_by_direction_mₑ": {"in the ab plane": 1.8, "along c": 5.7}, "electron_density_of_states_mass_mₑ": 1.9, "effective_density_of_conduction_states_at_300_K_per_cm3": 6.8e+19, "conduction_bottom_at": "Γ", "distance_to_the_next_conduction_band_of_its_spin_eV": 0.0, "distance_to_the_conduction_bottom_of_the_other_spin_eV": 0.07, "hole_mass_mₑ": 7.7, "hole_masses_by_direction_mₑ": {"in the ab plane": 15, "along c": 4.0}, "hole_density_of_states_mass_mₑ": 11, "effective_density_of_valence_states_at_300_K_per_cm3": 9.6e+20, "valence_top_at": "R", "distance_to_the_next_valence_band_of_its_spin_eV": 0.0, "distance_to_the_valence_top_of_the_other_spin_eV": 1.27}, "ground_state": {"method": "r²SCAN+U", "program": "dft", "energy_above_hull_meV_per_atom": 55, "magnetic_order": "ferromagnetic"}, "notes_on_the_results": {"notes": ["Two bands of one spin meet at the valence top, to within 5 meV."], "on_the_method": {"known_error": "We have no test on magnets or on bands as narrow as its holes', whose masses depend strongly on the functional and the U, and whose real carriers often hop as small polarons."}}, "run_times": {"this_property": ["r²SCAN+U single point with band energies, 7 runs (18 atoms, 192 k-points, spin-polarised): from 28 s (bands at 1 k-point) to 3.1 min (bands at 320 k-points) on 16 vCPUs, summing to 9.9 min.", "BoltzTraP2, band interpolation and Boltzmann transport (18 atoms, 13 bands, 333 irreducible k-points): 15 s on 4 vCPUs (AMD EPYC).", "Together these used 2.7 vCPU-hours."]}}